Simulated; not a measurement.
{"formula": "NbP2S8", "space_group": "P-4n2", "property": "piezoelectric response", "method": {"name": "r²SCAN, from the Berry phases and stresses of strained cells, the Born charges and the vibrations at Γ, at 0 K", "program": "dft", "known_error": "In our tests of r²SCAN on three crystals like wurtzite, d₃₃ was 2 to 20% from the measured one, and a soft crystal's coefficients, or those whose electrons' and atoms' parts largely cancel, can be much further off."}, "notes": ["The coefficients are the independent ones of one domain, in Voigt's notation, with x along a and y in the plane of a and b. e is for a held strain, and d for a free crystal. Both change sign in the inverted crystal.", "The remaining notes are on the crystal's structure and ground state.", "The gap in r²SCAN is typically 20 to 30% too narrow, by our tests."], "caution": "Some of these results are doubtful; see the notes after them.", "structure": {"cell": {"a": 12.155, "c": 7.579}, "sites": [["Nb", "4f", 0.0832, 0.4168, 0.25], ["P", "8i", 0.075, 0.1737, 0.0746], ["S", "8i", 0.0095, 0.7762, 0.2863], ["S", "8i", 0.0214, 0.8537, 0.8456], ["S", "8i", 0.0582, 0.5591, 0.4868], ["S", "8i", 0.1843, 0.2874, 0.0089]], "relaxed_in": "r²SCAN", "starting_structure": "a measured one from the Crystallography Open Database"}, "values": {"largest_longitudinal_e_C_per_m2": 0.02, "largest_longitudinal_d_pC_per_N": 1.1, "largest_shear_d_pC_per_N": 2.5, "size_of_hydrostatic_d_pC_per_N": 0.0, "largest_longitudinal_g_mV_m_per_N": 20.2, "largest_thickness_coupling_k2_percent": 0.1, "largest_shear_thickness_coupling_k2_percent": 0.2, "largest_clamped_film_e31f_C_per_m2": 0.05, "largest_harvesting_figure_GPa": 0.05, "e_C_per_m2": {"e15": -0.01, "e31": -0.05}, "d_pC_per_N": {"d15": -1.6, "d31": -1.3}, "elastic_constants_GPa": {"C11": 49.7, "C12": 13.8, "C13": 8.7, "C33": 11.4, "C44": 3.6, "C66": 12.1}}, "ground_state": {"method": "r²SCAN", "program": "dft", "energy_above_hull_meV_per_atom": 0, "magnetic_order": "none"}, "notes_on_the_results": {"notes": ["The longitudinal e is largest in size along (x, y, z) = (0.82, 0.00, 0.58), at −0.02 C/m². Of that, +0.04 comes from the electrons with the atoms held, and −0.06 from the atoms' shifts, to which the vibration at 458 cm⁻¹ (52% P and 47% S, by kinetic energy) gives −0.06.", "A plate's most nearly longitudinal thickness vibration has a coupling k² of up to 0.1%, with the plate's normal along (x, y, z) = (0.58, 0.00, 0.81). Along it, the static permittivity with the cell held is 5.3, and the stiffness against stretching is 18 GPa. A shear thickness vibration's k² is up to 0.2%, with the normal along (x, y, z) = (0.36, 0.36, 0.86). Its motion is along (x, y, z) = (0.71, −0.71, 0.00), with an e of 0.02 C/m² in size and a stiffness at zero field of 7.3 GPa. The static permittivity along that normal is 5.1.", "In a film that its substrate holds in the plane, the transverse coefficient e₃₁,f, which is the charge on its faces for a stretch in the plane, is up to 0.05 C/m² in size, with the film's normal along (x, y, z) = (0.30, 0.00, 0.96). The harvesting figure e₃₁,f²/ε is up to 0.05 GPa, with the normal along (x, y, z) = (0.20, 0.00, 0.98), where the film's relative permittivity is 4.5.", "In size, the largest longitudinal d is 1.1 pC/N, along (x, y, z) = (0.82, 0.00, 0.58). The largest voltage coefficient g of a plate with electrodes on its faces, which is d over the free crystal's permittivity, both along its normal, is 20.2 mV m/N, along (x, y, z) = (0.77, 0.00, 0.64). The largest shear coefficient of any cut is 2.5 pC/N in size, with the field along c, and the shear in the plane normal to the field. The crystal isn't polar, so an equal pressure on all sides gives no polarisation.", "No total e here reaches 0.1 C/m², and two programs' values can differ by 0.02 C/m², so e and the figures that follow from it are rough.", "The remaining notes are on the crystal's structure and ground state.", "Its volume ends 7% larger than in the measured structure from which it began, which is beyond the usual error."]}, "run_times": {"this_property": ["r²SCAN DFPT Γ-point phonons, permittivity and Born charges with their ground state (44 atoms, 16 k-points, further k-points of its own for the field's response): 2.7 min on 16 vCPUs (AMD EPYC).", "r²SCAN single point with Berry-phase polarisation, 5 runs (44 atoms, 45 k-points): 15 to 32 s each on 16 vCPUs, summing to 1.9 min.", "Together these used 74 vCPU-minutes."]}}